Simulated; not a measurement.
{"formula": "Na2S4O6·2H2O", "space_group": "C2", "property": "Seebeck coefficient against doping and temperature", "of": {"carriers": "holes"}, "method": {"name": "Boltzmann equation at a constant relaxation time, on HSE06's bands with spin–orbit coupling, as our own script fitted them to its levels and r²SCAN's", "program": "The DFT code and BoltzTraP2 26.3.1", "known_error": "In our only tests with gaps over 1 eV in r²SCAN, on three oxides and TiCoSb, whose gaps reach 2.2 eV, it fell short of all 14 measured coefficients, typically by a third."}, "notes": ["BoltzTraP2 interpolated the bands from 428 k-points that symmetry leaves distinct, and misses further points near the edges by about 1 meV.", "Each mass is that of one parabolic band with as many holes and the same conductivity or Seebeck coefficient.", "While one sign of carrier conducts, the coefficient depends on how the relaxation time changes with energy, and not on its length. The second set of values has scattering in proportion to the density of states, which in doped crystals missed measurements by more, nearly always falling short, and sometimes had the wrong sign.", "The highest power factor is sought among the dopings of 10¹⁷ to 10²¹ per cm³ that give the coefficient the carriers' own sign, and leave the Fermi level within 0.5 eV of the gap.", "Doping only moves the Fermi level in the static crystal's bands, which is crude at 10²¹ per cm³. Phonon drag and polarons are left out, and whether the crystal can be so doped or so heated isn't calculated.", "The remaining notes are on the crystal's structure and ground state.", "The gap in r²SCAN is typically 20 to 30% too narrow, by our tests."], "caution": "Some of these results are doubtful; see the notes after them.", "values": {"net_doping_per_cm3": [1e+18, 1e+19, 1e+20, 1e+21], "seebeck_coefficient_microvolt_per_K": {"300 K": [700, 501, 302, 99], "600 K": [742, 543, 344, 142], "900 K": [768, 570, 371, 171]}, "seebeck_coefficient_with_scattering_by_density_of_states_microvolt_per_K": {"300 K": [713, 514, 317, 117], "600 K": [742, 543, 344, 132], "900 K": [756, 557, 358, 150]}, "seebeck_coefficient_by_axis_microvolt_per_K": {"best conducting": {"300 K": [701, 503, 304, 99], "600 K": [737, 539, 339, 134], "900 K": [759, 561, 362, 159]}, "second": {"300 K": [658, 460, 262, 112], "600 K": [853, 655, 461, 292], "900 K": [882, 684, 485, 282]}, "third": {"300 K": [675, 477, 275, 54], "600 K": [729, 530, 332, 144], "900 K": [770, 571, 373, 180]}}, "conductivity_over_relaxation_time_1e18_per_ohm_m_s": {"300 K": [0.012, 0.12, 1.2, 11], "600 K": [0.01, 0.1, 0.99, 9.1], "900 K": [0.0082, 0.081, 0.81, 7.3]}, "conductivity_over_relaxation_time_by_axis_1e18_per_ohm_m_s": {"best conducting": {"300 K": [0.034, 0.34, 3.4, 32], "600 K": [0.029, 0.29, 2.9, 26], "900 K": [0.023, 0.23, 2.2, 20]}, "second": {"300 K": [0.0011, 0.011, 0.1, 0.64], "600 K": [0.0012, 0.012, 0.12, 1.4], "900 K": [0.0017, 0.017, 0.18, 2.0]}, "third": {"300 K": [0.00018, 0.0018, 0.018, 0.13], "600 K": [0.00013, 0.0013, 0.013, 0.11], "900 K": [0.0001, 0.001, 0.01, 0.09]}}, "fermi_level_below_the_valence_band_top_eV": {"300 K": [-0.16, -0.1, -0.04, 0.05], "600 K": [-0.36, -0.24, -0.12, 0.03], "900 K": [-0.57, -0.39, -0.21, -0.01]}, "conductivity_mass_in_electron_masses": {"300 K": [2.4, 2.4, 2.4, 2.6], "600 K": [2.8, 2.8, 2.8, 3.1], "900 K": [3.5, 3.5, 3.5, 3.9]}, "seebeck_mass_in_electron_masses": {"300 K": [4.9, 4.9, 4.8, 3.5], "600 K": [3.4, 3.4, 3.4, 2.8], "900 K": [2.8, 2.8, 2.8, 2.5]}, "highest_power_factor_over_relaxation_time_1e10_W_per_m_K2_s": {"300 K": 15, "600 K": 20, "900 K": 22}, "doping_at_that_power_factor_per_cm3": {"300 K": 4e+20, "600 K": 6e+20, "900 K": 8e+20}, "seebeck_coefficient_at_that_power_factor_microvolt_per_K": {"300 K": 182, "600 K": 190, "900 K": 194}, "gap_of_these_bands_eV": 4.94}, "structure": {"cell": {"a": 14.514, "b": 6.331, "c": 5.42, "beta": 105.7}, "sites": [["Na", "4c", 0.2278, 0, 0.4784], ["H", "4c", 0.086, 0.6464, 0.258], ["H", "4c", 0.0975, 0.6559, 0.5519], ["S", "4c", 0.0234, 0.085, 0.8414], ["S", "4c", 0.1343, 0.3193, 0.9168], ["O", "4c", 0.0892, 0.5271, 0.8836], ["O", "4c", 0.1245, 0.7058, 0.4171], ["O", "4c", 0.1813, 0.2672, 0.7183], ["O", "4c", 0.193, 0.2801, 0.1767]], "relaxed_in": "r²SCAN", "starting_structure": "a calculated one from the Materials Project"}, "ground_state": {"method": "r²SCAN", "program": "dft", "energy_above_hull_meV_per_atom": 40, "magnetic_order": "none"}, "notes_on_the_results": {"notes": ["The bands are r²SCAN's, corrected by a fit to HSE06's own levels at 48 k-points. Near the edges the fit misses a point that is left out of it by about 1 meV, on average.", "The bands have a gap of 4.94 eV, against a gap of 3.99 eV in r²SCAN with spin–orbit coupling.", "Within 0.3 eV of their top, the valence bands have maxima at the zone-boundary point k = (0.5, 0.5, −0.5) (one valley), at Γ (one valley, 0.16 eV lower) and at the zone-boundary point k = (0, 0, 0.5) (one valley, 0.19 eV lower). Here k is in the reciprocal axes of the conventional cell. Valleys with a barrier of under 15 meV between them count as one.", "The values without an axis are for grains of all orientations side by side. In so low a symmetry the axes are the conductivity's principal ones, which are found anew at each doping and temperature. It can conduct under 5% as well along the second and along the third as it does at best, so the coefficient there is of little use."]}, "run_times": {"this_property": ["r²SCAN+SOC single point with band energies, 6 runs (18 atoms, 48 k-points): from 12 s (bands at 7 k-points) to 61 s (bands at 132 k-points) on 16 vCPUs (AMD EPYC), summing to 3.8 min.", "Gaussian-process model of a hybrid's correction to the bands, 3 runs: 4 to 5 s each on 4 vCPUs (Intel Xeon), summing to 13 s.", "HSE06+SOC single point with band energies, 2 runs (18 atoms, 16 k-points, light settings): 2.2 min (bands at 18 k-points) and 2.3 min (bands at 23 k-points) on 16 vCPUs (AMD EPYC).", "BoltzTraP2, band interpolation and Boltzmann transport (18 atoms, 12 bands, 428 irreducible k-points): 6 s on 4 vCPUs (Intel Xeon).", "BoltzTraP2, band interpolation and search for valleys (18 atoms, 12 bands, 428 irreducible k-points): 3 s on 4 vCPUs (Intel Xeon).", "Together these used 2.2 vCPU-hours."]}}